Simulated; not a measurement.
{"series": "ZrO2 with n uncompensated anion vacancies, in a cell of 32 formula units, as a (111) film at -2% strain", "what_changes": "the number n", "about": "These values are gathered from the members' own records, and the series may have further members that aren't given here. A pair of members is compared in the methods that have both. The methods disagree on it if two put it in opposite orders, each by more than any stated margin, and it's otherwise too close to tell if one is within that margin. Signs are counted likewise. A percentage is null where the mean size is within the margin. Agreement between methods doesn't show that they're right.", "quantities": [{"quantity": "the tetragonal (P4₂/nmc) phase's energy over that of the polar phase in the film's named orientation, in meV per formula unit"}, {"quantity": "the best-oriented polar phase's energy over that of the polar phase in the film's named orientation, in meV per formula unit"}, {"quantity": "the polar phase's gap, in eV", "methods_and_checks": ["DFT, from structures that the learned potential PET-MAD proposed. Each semilocal functional has its own relaxations, and any other method is a single point on those of r²SCAN+rVV10. A film is a bulk cell, strained from its own composition's stress-free polar phase. The gap counts a defect's level. The nearest checks against measurements follow. The HSE06 gap, against a film of Hf0.5Zr0.5O2: 6% too high on 1 value (mark 10%). This met our marks."], "agreement": {"margin": 0.03, "all methods": {"on_each_pair's_order": {"agree": 3, "disagree": 0}}}}, {"quantity": "the barrier to uniform reversal by the tetragonal structure, in meV per formula unit"}, {"quantity": "the barrier to uniform reversal across the cation planes, in meV per formula unit"}, {"quantity": "the barrier on the lowest free path found, in meV per formula unit"}, {"quantity": "the polarisation that reverses by the tetragonal structure, in μC/cm²", "methods_and_checks": ["DFT, from structures that the learned potential PET-MAD proposed. Each semilocal functional has its own relaxations, and any other method is a single point on those of r²SCAN+rVV10. A film is a bulk cell, strained from its own composition's stress-free polar phase. The nearest checks against measurements follow, for r²SCAN+rVV10. The polarisation by the tetragonal route, against spontaneous ones inferred from Y-doped HfO2 films: 12% off on 3 values (mark 20%). This met our marks. That polarisation, against √3 times the remanent one of (111) HfO2 films with Ce, Y or Zr: 2.1 times as large on 5 values (mark 20%); the changes are 46% off; 2 of 2 go the right way. This missed our marks. A remanent value counts only the part of a film that is polar and switches."], "agreement": {"margin": 0.3, "all methods": {"on_each_pair's_order": {"agree": 3, "disagree": 0}}}}, {"quantity": "the polarisation that reverses across the cation planes, in μC/cm²", "methods_and_checks": ["DFT, from structures that the learned potential PET-MAD proposed. Each semilocal functional has its own relaxations, and any other method is a single point on those of r²SCAN+rVV10. A film is a bulk cell, strained from its own composition's stress-free polar phase. The nearest checks against measurements follow, for r²SCAN+rVV10. The polarisation by the tetragonal route, against spontaneous ones inferred from Y-doped HfO2 films: 12% off on 3 values (mark 20%). This met our marks. That polarisation, against √3 times the remanent one of (111) HfO2 films with Ce, Y or Zr: 2.1 times as large on 5 values (mark 20%); the changes are 46% off; 2 of 2 go the right way. This missed our marks. A remanent value counts only the part of a film that is polar and switches."], "agreement": {"margin": 0.3, "all methods": {"on_each_pair's_order": {"agree": 3, "disagree": 0}}}}]}